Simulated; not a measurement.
{"formula": "Dy3Au3Sb4", "space_group": "I-43d", "property": "electric field gradients and quadrupole couplings", "method": {"name": "r²SCAN", "program": "our DFT code", "known_error": "In our tests on 74 crystals, 83 quadrupole couplings of various elements lay typically 10% from the measured ones, and within 25% four times in five, though small ones can be far off."}, "notes": ["The gradients are for atoms at rest. Vzz is the tensor's principal value of largest size. A coupling is the size of eQVzz/h, for the isotope's tabulated quadrupole moment Q (Stone, IAEA, INDC(NDS)-0833, 2021). The gradients are calculated with harder PAW data than usual, which can change the gradients at elements other than Au by about a tenth.", "Spin–orbit coupling is left out, which can move the gradients at and beside Au and Sb. In our tests it moved some heavy elements' by next to nothing, and Bi's in Bi₂Se₃ by over half.", "Any hyperfine field from the 4f moments of Dy is left out.", "The remaining notes are on the crystal's structure and ground state.", "Dy is calculated as trivalent, with its 4f electrons held in the core, so their moment and levels are left out. Its PAW file is pslibrary's, regenerated with an added f projector that was set by agreement with VASP.", "The ground state's values with spin–orbit coupling are our DFT code's without it, plus the changes that VASP finds in r²SCAN, since our DFT code can't add it with our PAW files that hold 4f electrons in the core."], "caution": "The crystal's structure or ground state is in some doubt; see the notes after the results.", "structure": {"cell": {"a": 9.878}, "sites": [["Dy", "12a", 0.375, 0, 0.25], ["Au", "12b", 0.875, 0, 0.25], ["Sb", "16c", 0.0874, 0.0874, 0.0874]], "relaxed_in": "r²SCAN", "starting_structure": "a calculated one from the Materials Project"}, "values": {"sites": {"Dy": {"Vzz_1e21_V_per_m2": null}, "Sb": {"Vzz_1e21_V_per_m2": -23.2, "asymmetry": 0.0, "isotope": "121Sb", "quadrupole_coupling_size_MHz": 305, "highest_NQR_line_MHz": 91.4}}}, "ground_state": {"method": "r²SCAN", "program": "our DFT code", "energy_above_hull_meV_per_atom": 0, "magnetic_order_without_4f_moments": "none"}, "notes_on_the_results": {"notes": ["In 10²¹ V/m², Vzz comes out as +5.02 (asymmetry 0.00) at Dy. That isn't given as a value, since the 4f electrons are frozen as a round shell, which leaves out their own gradient.", "Among the atoms of Au, Vzz lies along 3 different directions.", "By Löwdin's projections, Au's d orbitals hold 9.57 electrons, and dxy + dx²−y² − (dxz + dyz)/2 − dz² is +0.03, with z along the axis of Vzz. These counts move charge from anions to cations, so they compare only between sites with like neighbours, and to about 0.03 electron. A positive imbalance makes Vzz more positive, but uneven p orbitals, which aren't counted, often outweigh it.", "The remaining notes are on the crystal's structure and ground state.", "Without spin–orbit coupling, a narrow gap in r²SCAN of a compound of Sb, Te, Hg or Tl can be too wide as well as too narrow."]}, "run_times": {"this_property": ["Our DFT code, r²SCAN single point with electric field gradients (20 atoms, 5×5×5 k-mesh, 800 eV cutoff): 95 s on 4 vCPUs (AMD EPYC).", "Our DFT code, r²SCAN single point (20 atoms, 5×5×5 k-mesh): 50 s on 4 vCPUs (AMD EPYC).", "Together these used 9.7 vCPU-minutes."]}}